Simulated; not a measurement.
{"formula": "LaMgCuGe2", "space_group": "I-4m2", "property": "relaxed structure and formation energy", "method": {"name": "r²SCAN", "program": "dft", "known_error": "On alloys and other crystals with few anions or none in our tests, it missed measured formation enthalpies by 0.05 eV per atom and volumes by 1.5% on average. Its competing phases and elements may have used any of our builds. Put on one zero, their energies agreed within 0.13 meV per atom in nine of ten, but about one magnetic run in fifty ended in another state."}, "notes": ["A learned potential took the relaxation's first steps, and DFT finished it. No distortion of lower symmetry was looked for, except any that an order of spins or orbitals brings, so the crystal may be unstable against one.", "The hull is built from a list of measured and predicted phases of these elements, in the same method. Most of those were relaxed by a learned potential and then loosely by DFT, which in a few left the potential's cell as it was.", "In our tests the cohesive energies of 22 transition metals missed by 0.4 eV per atom on average, and a compound carries its elements' errors in proportion.", "The states at the Fermi level are averaged over about 0.1 eV.", "The formation energy is relative to double hcp La, hcp Mg, fcc Cu and diamond Ge.", "Our list of phases has no other structure of this formula, so none was compared."], "values": {"formation_energy_eV_per_atom": -0.571, "energy_above_hull_meV_per_atom": 54, "cohesive_energy_eV_per_atom": 4.03, "band_gap_eV": 0.0, "states_at_fermi_level_per_eV_per_atom": 0.46, "unenhanced_sommerfeld_coefficient_mJ_per_K2_per_mol_of_atoms": 1.08, "density_g_per_cm3": 6.17, "volume_Å3_per_atom": 20.04, "magnetic_order": "none", "dimensions_of_bonding": 3, "is_polar": false, "nearest_neighbours_Å": {"Ge–Ge": 2.52, "Cu–Ge": 2.6, "Mg–Ge": 2.6, "La–Ge": 3.28}, "neighbours": {"La": "8 Ge at 3.28 Å, 4 Mg at 3.47 Å and 4 Cu at 3.47 Å", "Mg": "4 Ge at 2.60 Å, 4 Cu at 3.03 Å and 4 La at 3.47 Å", "Cu": "4 Ge at 2.60 Å, 4 Mg at 3.03 Å and 4 La at 3.47 Å", "Ge": "1 Ge at 2.52 Å, 2 Mg at 2.60 Å, 2 Cu at 2.60 Å and 4 La at 3.28 Å"}, "lowest_mixture_of_other_formulas": [{"formula": "LaCu2Ge2", "space_group": "I4/mmm", "share_of_atoms": 0.455, "formation_energy_eV_per_atom": -0.601, "structure_is_from": "the Materials Project"}, {"formula": "La4Mg5Ge6", "space_group": "Cmc2_1", "share_of_atoms": 0.273, "formation_energy_eV_per_atom": -0.749}, {"formula": "Mg2Ge", "space_group": "Fm-3m", "share_of_atoms": 0.164, "formation_energy_eV_per_atom": -0.351, "structure_is_from": "the Materials Project"}, {"formula": "La2CuGe3", "space_group": "Fmmm", "share_of_atoms": 0.109, "formation_energy_eV_per_atom": -0.825, "structure_is_from": "Alexandria"}], "energy_above_that_mixture_meV_per_atom": 54}, "structure": {"cell": {"a": 4.282, "c": 10.928}, "sites": [["La", "2a", 0, 0, 0], ["Mg", "2c", 0, 0.5, 0.25], ["Cu", "2d", 0, 0.5, 0.75], ["Ge", "4e", 0, 0, 0.3847]], "relaxed_in": "r²SCAN", "before_relaxation": {"source": "a calculated one from the Open Quantum Materials Database", "space_group": "I-4m2", "cell": {"a": 4.263, "c": 11.184}, "sites": [["La", "2a", 0, 0, 0], ["Mg", "2c", 0, 0.5, 0.25], ["Cu", "2d", 0, 0.5, 0.75], ["Ge", "4e", 0, 0, 0.3859]]}}, "notes_on_the_results": {"notes": ["No lower state came from starting with parallel or opposed spins."]}, "run_times": {"relaxation_and_ground_state": ["The learned potential PET-MAD, first guess at the structure, which DFT may not use (5 atoms): 13 s on 4 vCPUs (AMD EPYC).", "r²SCAN single point, 10 runs: from 6 s (5 atoms, 400 k-points, light settings) to 27 s (10 atoms, 200 k-points, spin-polarised, light settings) on 4 vCPUs, summing to 1.9 min.", "r²SCAN single point (10 atoms, 256 k-points, spin-polarised, light settings): 17 s on 16 vCPUs (AMD EPYC).", "r²SCAN relaxation (5 atoms, 400 k-points, 4 steps): 13 s on 4 vCPUs (AMD EPYC).", "r²SCAN single point with band energies (5 atoms, 512 k-points, bands at 199 k-points): 19 s on 4 vCPUs (AMD EPYC).", "Together these used 15 vCPU-minutes."]}}